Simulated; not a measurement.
{"formula": "RaH2Br4", "space_group": "Fdd2", "property": "electric field gradients and quadrupole couplings", "method": {"name": "r²SCAN+rVV10", "program": "dft", "known_error": "In our tests on 74 crystals, 83 quadrupole couplings of various elements lay typically 10% from the measured ones, and within 25% four times in five, though small ones can be far off."}, "notes": ["The gradients are for atoms at rest. Vzz is the tensor's principal value of largest size. A coupling is the size of eQVzz/h, for the isotope's tabulated quadrupole moment Q (Stone, IAEA, INDC(NDS)-0833, 2021). A site's number counts its element's sites in the structure's order.", "We haven't compared a gradient at Ra with measurement, so the known error doesn't cover it.", "Our tests had no ²H.", "The values leave out spin–orbit coupling.", "The remaining notes are on the crystal's structure and ground state.", "Nearly all the compounds of Ra from which the hull is built are copies of like elements' compounds, so a missing competing phase is likelier than usual.", "The gap of a halide in r²SCAN+rVV10 is typically 25 to 35% too narrow, by our tests."], "caution": "The crystal's structure or ground state is in some doubt; see the notes after the results.", "values": {"sites": {"Ra": {"Vzz_1e21_V_per_m2": -15.8, "asymmetry": 0.14}, "H": {"Vzz_1e21_V_per_m2": 0.88, "asymmetry": 0.04, "isotope": "2H", "quadrupole_coupling_size_MHz": 0.061, "highest_NQR_line_MHz": 0.046}, "Br1": {"Vzz_1e21_V_per_m2": 15.5, "asymmetry": 0.8, "Vzz_axis": "towards a neighbouring H", "isotope": "79Br", "quadrupole_coupling_size_MHz": 116, "highest_NQR_line_MHz": 63.8}, "Br2": {"Vzz_1e21_V_per_m2": 43.5, "asymmetry": 0.11, "Vzz_axis": "towards a neighbouring H", "isotope": "79Br", "quadrupole_coupling_size_MHz": 325, "highest_NQR_line_MHz": 163}}}, "structure": {"cell": {"a": 13.524, "b": 15.576, "c": 7.285}, "sites": [["Ra", "8a", 0, 0, 0], ["H", "16b", -0.0001, 0.1946, 0.4142], ["Br", "16b", 0.0762, 0.1996, -0.0702], ["Br", "16b", 0.0656, 0.114, 0.4158]], "relaxed_in": "r²SCAN+rVV10", "starting_structure": "a guess, made by putting other elements into another crystal's structure, with its cell estimated from like compounds, by learned potentials and a fit to DFT's volumes"}, "ground_state": {"method": "r²SCAN+rVV10", "program": "dft", "energy_above_hull_meV_per_atom": 54, "magnetic_order": "none"}, "notes_on_the_results": {"notes": ["By Löwdin's projections, Br1's p orbital along the axis of Vzz holds 1.70 electrons, and the two across it 1.87 each on average; Br2's p orbital along the axis of Vzz holds 1.44 electrons, and the two across it 1.90 each on average. These counts move charge from anions to cations, so they compare only between sites with like neighbours, and to about 0.03 electron. In our tests such counts followed large changes of a gradient, but not always those of about 10%.", "The remaining notes are on the crystal's structure and ground state.", "The crystal's relaxation moved far from the starting structure."]}, "run_times": {"this_property": ["r²SCAN+rVV10 single point with electric field gradients (14 atoms, 5×5×5 k-mesh): 16 s on 16 vCPUs (Intel Xeon).", "r²SCAN+rVV10 single point (14 atoms, 5×5×5 k-mesh): 23 s on 16 vCPUs (Intel Xeon).", "Together these used 10 vCPU-minutes."]}}